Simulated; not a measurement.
{"subject": "Diffusion of one Bi adatom on bare cubic TaN(100), distorted", "series": ["Adatoms on bare cubic TaN(100), distorted, in which the adatom changes", "Bi adatoms on bare faces of compounds and semiconductors, in which the substrate changes"], "substrate": "The cell has Ta₄₈N₄₈ and one adatom, in 12.41 × 12.41 Å at 90°, and is 20.4 Å high. The slab was cut from the bulk crystal, with 3 atomic layers. The lowest is held at the bulk's places. The best arrangements from annealing with the learned potential PET-MAD-S were at most 0.01 eV lower in DFT. Its lattice constants are r²SCAN+rVV10's. Real cubic TaN has vacancies. This perfect, thin slab distorts, which in r²SCAN+rVV10 lifts one top N in four and lowers the energy by about 0.17 eV for each top Ta. That pattern is this cell's, not a measured one, and another functional or an adsorbate can change it. The clean slab was relaxed in each semilocal method, also from one random shake, which found nothing lower by over 0.02 eV.", "method": {"rev-vdW-DF2": "Plane-wave PAW in the DFT code, with a cutoff of 510 eV (the middle of a smooth one), 3 × 3 k-points centred on Γ, Gaussian smearing of 0.15 eV extrapolated to zero, and a dipole correction. Sites and saddles were run without spin, unless a test of each found a lower magnetic state. Each site and saddle is converged to 0.03 eV/Å on DFT's own forces, and each saddle's DFT curvature along its path is negative or nearly zero, unless a doubt says otherwise. Forces had an SCF tolerance of 1e-6 eV an atom, which is looser than the default. Each energy had the default, and the program's search for lower electronic states. In a magnetic slab that search keeps the order of the slab's moments.", "r²SCAN+rVV10": "Converged in the same way in the same cell, with a cutoff of 510 eV. Its points began at rev-vdW-DF2's, and it had no search of its own for other sites or paths.", "RPBE": "Converged in the same way in the same cell, with a cutoff of 510 eV. Its points began at rev-vdW-DF2's, and it had no search of its own for other sites or paths.", "search": "The learned potential PET-MAD-S v1.6.0 and then PET-OMAD-S v1.0.0, corrected to this case's 112 rev-vdW-DF2 points, proposed the structures. From 21 unlike places it found 5 sites and traced 6 paths between sites. Exchange with the surface's atoms isn't covered. Every energy here is DFT's, but which sites a saddle joins, and the stability of each point in other directions, rest on that corrected potential.", "left_out": "The energies have no zero-point or thermal part, and no spin–orbit coupling. The cell is neutral, and the surface has no defects but those named."}, "known_errors": ["Against 87 measured barriers on flat faces, mostly of metals, r²SCAN+rVV10's median error is 26% (0.08 eV), more often too high than too low, which misses our mark of 20%. Between cases that share an adatom or a substrate and differ by over 0.1 eV, it has the right order in 169 of 186 pairs, with a mean error of 47% of the mean difference. The measurements have errors too, and those of different laboratories sometimes differ severalfold. Only 9 of them aren't on metals (Ge(001), Si(001), TiO2(110), graphene), and there the median error is 31% (0.09 eV), or 26% in PBEsol.", "Against 26 measured adsorption energies of metal atoms, nearly all on metals, r²SCAN+rVV10's median error is 26% (0.53 eV; always guessing the measured median gives 15%), and it binds too strongly in 21. That misses our mark of 10%.", "A harder search from other starts, begun on another potential, was made for 19 random cases of this sort (4 slower ones, on the less symmetric faces above all, had not ended, and may do worse). It changed 1 of 18 barriers by over 0.03 eV (+0.12 eV), and 3 more had a value in only one of the searches. Rearranged structures are only met by chance, and it met one over 0.1 eV below the usual search's lowest in 4 of those cases. In one its lowest site was 0.1 eV (3%) lower.", "Thicker or wider slabs of this sort weren't tried with an adatom."], "meanings": "An adsorption energy is from the clean slab and the free atom, and is negative where the atom binds. A barrier for hopping is the highest saddle on the lowest route that was found from the adatom's lowest site to a copy of it, less that site's energy. A structure counts as rearranged, and not as a site, if an atom of the slab has left its place, or if the adatom lies over 2 Å below where it would touch the slab from above (by covalent radii).", "doubts": ["Some of these results are doubtful; see the notes after them."], "energies_eV": {"barrier for hopping, in the easiest direction": {"rev-vdW-DF2": 0.377, "r²SCAN+rVV10": 0.28, "RPBE": 0.289}, "barrier for hopping, in any other direction": {"rev-vdW-DF2": 0.48, "r²SCAN+rVV10": 0.466, "RPBE": 0.426}, "adsorption energy": {"rev-vdW-DF2": -2.909, "r²SCAN+rVV10": -2.701, "RPBE": -2.11}}, "agreement_between_methods": ["The barrier for hopping spans 0.097 eV among these 3 methods, or 31% of their mean size.", "The adsorption energy spans 0.799 eV among these 3 methods, or 31% of their mean size.", "They agree on the sign of each energy that more than one of them gives."], "rates_per_second": {"about": "At 25, 100, 250 and 400 °C, for crossing one copy of that saddle from the site that its barrier counts from, by transition-state theory with no tunnelling or recrossing. Every method takes rev-vdW-DF2's prefactors, which treat the adatom alone, on a held slab, as a quantum harmonic oscillator. The prefactors haven't been checked against measurements, and an error of 0.1 eV in a barrier changes a rate 49-fold at 25 °C and 5.6-fold at 400 °C.", "hopping, in the easiest direction": {"prefactor": "9.0e11, 9.0e11, 9.0e11, 9.0e11 (from vibrations of 1.0, 1.2 and 2.8 THz at the site, and 1.3 and 2.9 THz across the saddle)", "rev-vdW-DF2": "3.8e5, 7.3e6, 2.1e8, 1.4e9", "r²SCAN+rVV10": "1.7e7, 1.5e8, 1.8e9, 7.2e9", "RPBE": "1.2e7, 1.1e8, 1.5e9, 6.2e9", "fastest_over_slowest": "44, 20, 8.6, 5.3"}, "hopping, in any other direction": {"prefactor": "8.9e11, 8.9e11, 8.9e11, 8.9e11 (from vibrations of 1.0, 1.2 and 2.8 THz at the site, and 1.3 and 2.9 THz across the saddle)", "rev-vdW-DF2": "6.8e3, 2.9e5, 2.1e7, 2.3e8", "r²SCAN+rVV10": "1.2e4, 4.5e5, 2.9e7, 2.9e8", "RPBE": "5.6e4, 1.6e6, 7.0e7, 5.7e8", "fastest_over_slowest": "8.2, 5.4, 3.3, 2.5"}}, "routes_in_rev-vdW-DF2": {"barrier for hopping, in the easiest direction": "On the corrected potential the route has 2 moves, of 3.1 and 3.1 Å, and advances by (0.0, 6.2) Å.", "barrier for hopping, in any other direction": "On the corrected potential the route has 6 moves, of 3.1, 3.1, 3.1, 3.1, 3.1 and 3.1 Å, and advances by (-12.4, 6.2) Å."}, "sites_and_saddles_in_rev-vdW-DF2": {"lowest site": {"nearest_neighbours_A": "1 N at 2.46, 2 Ta at 3.19, 1 Ta at 3.30, 1 Ta at 3.31", "height_over_the_clean_slab's_outermost_atom_A": 1.93, "most_displaced_atom_of_the_slab": "N, by 0.22 Å", "adatom's_Bader_charge_e": -0.19, "adatom's_Hirshfeld_moment_muB": 0.0, "change_in_the_work_function_eV": 0.15, "atoms_around_the_adatom_A": "Bi 0.00 0.00 0.00; N 0.07 0.00 -2.46; Ta -1.61 -1.46 -2.33; Ta -1.61 1.46 -2.33; Ta 1.64 -1.63 -2.36; Ta 1.64 1.63 -2.36; N -3.19 0.00 -2.02; N 3.12 0.00 -2.14; N 0.00 -3.12 -2.29; N 0.00 3.12 -2.29"}, "saddle of the hop in the easiest direction": {"energy_over_the_lowest_site_eV": 0.377, "nearest_neighbours_A": "2 Ta at 2.99", "height_over_the_clean_slab's_outermost_atom_A": 2.18, "most_displaced_atom_of_the_slab": "N, by 0.16 Å", "adatom's_Bader_charge_e": -0.31, "adatom's_Hirshfeld_moment_muB": 0.0, "change_in_the_work_function_eV": 0.42, "adatom's_rough_share_of_the_motion_along_the_path": 0.89, "atoms_around_the_adatom_A": "Bi 0.00 0.00 0.00; Ta -1.58 0.04 -2.54; Ta 1.59 -0.06 -2.54; N 0.03 1.62 -2.64; N -0.02 -1.63 -2.63; N -3.06 -1.57 -2.32; N 3.07 1.56 -2.32; N -3.15 1.54 -2.25; N 3.15 -1.55 -2.25"}, "saddle of the hop in another direction": {"energy_over_the_lowest_site_eV": 0.48, "nearest_neighbours_A": "1 N at 2.98, 2 Ta at 3.01", "height_over_the_clean_slab's_outermost_atom_A": 2.19, "most_displaced_atom_of_the_slab": "N, by 0.21 Å", "adatom's_Bader_charge_e": -0.28, "adatom's_Hirshfeld_moment_muB": 0.0, "change_in_the_work_function_eV": 0.4, "adatom's_rough_share_of_the_motion_along_the_path": 0.96, "atoms_around_the_adatom_A": "Bi 0.00 0.00 0.00; N 1.62 0.00 -2.50; Ta 0.08 1.60 -2.56; Ta 0.08 -1.60 -2.56; N -1.58 0.00 -2.65; N 1.59 -3.11 -2.22; N 1.59 3.11 -2.22"}, "other site 1": {"energy_over_the_lowest_site_eV": 0.13, "nearest_neighbours_A": "1 N at 2.50, 2 Ta at 3.22, 2 Ta at 3.31", "height_over_the_clean_slab's_outermost_atom_A": 2.03, "most_displaced_atom_of_the_slab": "N, by 0.47 Å", "adatom's_Bader_charge_e": -0.22, "adatom's_Hirshfeld_moment_muB": 0.0, "change_in_the_work_function_eV": 0.22, "atoms_around_the_adatom_A": "Bi 0.00 0.00 0.00; N -0.09 0.00 -2.50; Ta 1.47 -1.49 -2.45; Ta 1.47 1.49 -2.45; Ta -1.51 -1.61 -2.46; Ta -1.51 1.61 -2.46; N 0.03 -3.13 -2.18; N 0.03 3.13 -2.18; N 3.12 0.00 -2.40; N -3.15 0.00 -2.41"}}, "clean_surface": {"work_function_eV": {"rev-vdW-DF2": 3.69, "r²SCAN+rVV10": 3.33, "RPBE": 3.24}, "top_layer's_d_band_centre_from_the_Fermi_level_eV": {"rev-vdW-DF2": {"Ta": 0.46}}, "largest_Hirshfeld_moment_of_an_atom_muB": {"rev-vdW-DF2": 0.0, "r²SCAN+rVV10": 0.34, "RPBE": 0.0}}, "free_atom": {"moment_muB": {"rev-vdW-DF2": 3.0, "r²SCAN+rVV10": 3.0, "RPBE": 3.0}}, "notes_on_the_results": {"doubts": ["At the saddle of the hop in another direction the curvature along the estimated path is +0.27 eV/Å² in RPBE, so it may be a shallow dip beside a slightly higher saddle.", "The clean slab is magnetic in r²SCAN+rVV10 (up to 0.34 μB on an atom), but not in rev-vdW-DF2 and RPBE. That magnetism may be an error of the functional, which its values then carry."]}, "run_times": ["r²SCAN+rVV10 relaxation of a clean slab (96 atoms): 7,028 s on 16 vCPUs (AMD EPYC).", "rev-vdW-DF2 relaxation of a clean slab, 2 runs (96 atoms): 578 to 790 s each on 16 vCPUs (AMD EPYC).", "search for sites and paths on the learned potential PET-MAD-S v1.6.0 (97 atoms): 664 s on 8 vCPUs (AMD EPYC).", "rev-vdW-DF2 single points that steer the search in the DFT code, 11 runs (97 atoms): 171 to 677 s each on 16 vCPUs (AMD EPYC, AMD EPYC 9755, Intel Xeon, Intel Xeon 6975P-C).", "search for sites and paths on the learned potential PET-OMAD-S v1.0.0, corrected to the DFT points so far (97 atoms): 816 s on 16 vCPUs (AMD EPYC).", "search for sites and paths on the learned potential PET-OMAD-S v1.0.0, corrected to the DFT points so far, 4 runs (97 atoms): 209 to 602 s each on 8 vCPUs (AMD EPYC).", "rev-vdW-DF2 points that settle a minimum, and its search for lower states, in the DFT code, 4 runs (97 atoms): 878 to 1,705 s each on 16 vCPUs (AMD EPYC, Intel Xeon).", "convergence of a site or saddle in the DFT code, with no result as it ran out of memory, 2 runs: 2,192 to 10,901 s each on 16 vCPUs (AMD EPYC, Intel Xeon).", "rev-vdW-DF2 points that settle a saddle, and its search for lower states, in the DFT code (97 atoms): 1,137 s on 32 vCPUs (AMD EPYC).", "rev-vdW-DF2 points that settle a saddle, and its search for lower states, in the DFT code, 5 runs (97 atoms): 1,860 to 5,851 s each on 16 vCPUs (AMD EPYC, Intel Xeon).", "rev-vdW-DF2 single point of a clean slab, with the search for lower states, in the DFT code (96 atoms): 542 s on 16 vCPUs (AMD EPYC).", "rev-vdW-DF2 states of a free atom in the DFT code (1 atoms): 38 s on 8 vCPUs (AMD EPYC).", "rev-vdW-DF2 single points for the adatom's vibrations in the DFT code, 3 runs (97 atoms): 577 to 745 s each on 16 vCPUs (AMD EPYC, Intel Xeon).", "r²SCAN+rVV10 single point of a clean slab, with the search for lower states, in the DFT code (96 atoms): 1,114 s on 32 vCPUs (AMD EPYC).", "r²SCAN+rVV10 states of a free atom in the DFT code (1 atoms): 66 s on 8 vCPUs (AMD EPYC).", "r²SCAN+rVV10 points that settle a saddle, and its search for lower states, in the DFT code, 3 runs (97 atoms): 1,835 to 13,332 s each on 32 vCPUs (AMD EPYC, Intel Xeon).", "r²SCAN+rVV10 points that settle a minimum, and its search for lower states, in the DFT code, 3 runs (97 atoms): 1,703 to 4,789 s each on 32 vCPUs (AMD EPYC).", "RPBE relaxation of a clean slab, 2 runs (96 atoms): 728 to 980 s each on 16 vCPUs (AMD EPYC).", "RPBE single point of a clean slab, with the search for lower states, in the DFT code (96 atoms): 894 s on 16 vCPUs (AMD EPYC).", "RPBE states of a free atom in the DFT code (1 atoms): 24 s on 8 vCPUs (AMD EPYC).", "RPBE points that settle a saddle, and its search for lower states, in the DFT code (97 atoms): 4,276 s on 32 vCPUs (AMD EPYC).", "RPBE points that settle a saddle, and its search for lower states, in the DFT code, 2 runs (97 atoms): 4,053 to 6,643 s each on 16 vCPUs (AMD EPYC, Intel Xeon).", "RPBE points that settle a minimum, and its search for lower states, in the DFT code, 3 runs (97 atoms): 2,274 to 3,488 s each on 16 vCPUs (AMD EPYC)."]}